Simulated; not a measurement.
{"formula": "V4CrGa", "space_group": "C2/m", "property": "relaxed structure and formation energy", "method": {"name": "r²SCAN", "program": "dft", "known_error": "On magnetic metals in our tests, it missed measured formation enthalpies by 0.08 eV per atom and volumes by 2% on average. Its competing phases and elements may have used any of our builds. Put on one zero, their energies agreed within 0.13 meV per atom in nine of ten, but about one magnetic run in fifty ended in another state."}, "notes": ["A learned potential took the relaxation's first steps, and DFT finished it. No distortion of lower symmetry was looked for, except any that an order of spins or orbitals brings, so the crystal may be unstable against one.", "The hull is built from a list of measured and predicted phases of these elements, in the same method. Most of those were relaxed by a learned potential and then loosely by DFT, which in a few left the potential's cell as it was.", "In our tests the cohesive energies of 22 transition metals missed by 0.4 eV per atom on average, and a compound carries its elements' errors in proportion.", "The states at the Fermi level are averaged over about 0.1 eV.", "A label such as V1 counts that element's sites, in the structure's order.", "The formation energy is relative to bcc V, antiferromagnetic bcc Cr and α-Ga.", "Our list of phases has no other structure of this formula, so none was compared.", "r²SCAN puts the magnetic metals Cr, Fe and Co too low in energy beside many of their compounds, so one that has been made can seem unstable, most of all where that element is among its competing phases. In our tests, the formation energies of CoSb, Co₂P, Zr₂Co, HfCo₂, FeGe, FeSi and Cr₃Si lay about 0.1 to 0.2 eV per atom above measured ones, but those of Pt's alloys with Cr or Fe (CrPt₃, FePt, FePt₃ and Fe₃Pt) lay about as far below.", "r²SCAN can give a metal moments that are too large, or that the real one lacks, and can choose the wrong order."], "structure": {"cell": {"a": 9.095, "b": 4.212, "c": 5.209, "beta": 125.79}, "sites": [["V", "4i", 0.325, 0, 0.4962], ["V", "4i", 0.3412, 0, 0.0225], ["Cr", "2a", 0, 0, 0], ["Ga", "2c", 0, 0, 0.5]], "relaxed_in": "r²SCAN", "before_relaxation": {"source": "a calculated one from the Alexandria database", "space_group": "C2/m", "cell": {"a": 8.899, "b": 4.259, "c": 5.133, "beta": 125.13}, "sites": [["V", "4i", 0.3182, 0, 0.4918], ["V", "4i", 0.3442, 0, 0.0182], ["Cr", "2a", 0, 0, 0], ["Ga", "2c", 0, 0, 0.5]]}}, "values": {"formation_energy_eV_per_atom": -0.072, "energy_above_hull_meV_per_atom": 115, "cohesive_energy_eV_per_atom": 4.24, "band_gap_eV": 0.0, "states_at_fermi_level_per_eV_per_atom": 0.71, "unenhanced_sommerfeld_coefficient_mJ_per_K2_per_mol_of_atoms": 1.67, "density_g_per_cm3": 6.68, "volume_Å3_per_atom": 13.49, "magnetic_order": "antiferromagnetic", "kind_of_order_is_decided_in_this_method": true, "net_moment_μB_per_formula_unit": 0.0, "dimensions_of_bonding": 3, "is_polar": false, "nearest_neighbours_Å": {"V–V": 2.52, "V–Cr": 2.55, "Cr–Ga": 2.6}, "neighbours": {"V1": "8 V (5 at 2.52 to 2.66 and 3 at 3.04 to 3.16 Å), 3 Cr (1 at 2.55 and 2 at 2.99 Å) and 3 Ga (2 at 2.63 and 1 at 2.97 Å)", "V2": "8 V (5 at 2.56 to 2.66 and 3 at 3.03 to 3.04 Å), 3 Cr (2 at 2.59 and 1 at 3.04 Å) and 3 Ga (1 at 2.68 and 2 at 2.92 Å)", "Cr": "12 V (6 at 2.55 to 2.59 and 6 at 2.99 to 3.04 Å) and 2 Ga at 2.60 Å", "Ga": "2 Cr at 2.60 Å and 12 V at 2.63 to 2.97 Å"}, "lowest_mixture_of_other_formulas": [{"formula": "V3Ga", "space_group": "Fm-3m", "share_of_atoms": 0.5, "formation_energy_eV_per_atom": -0.278, "structure_is_from": "our own calculations"}, {"formula": "V7Ga", "space_group": "F4_132", "share_of_atoms": 0.333, "formation_energy_eV_per_atom": -0.147, "structure_is_from": "our own calculations"}, {"formula": "Cr", "share_of_atoms": 0.167}], "energy_above_that_mixture_meV_per_atom": 115}, "run_times": {"relaxation_and_ground_state": ["The learned potential PET-OMat, first guess at the structure, which DFT may not use (6 atoms): 10 s on 4 vCPUs (AMD EPYC).", "r²SCAN single point, 20 runs (6 atoms): from 13 s (420 k-points, light settings) to 64 s (420 k-points, spin-polarised, light settings) on 4 vCPUs, summing to 11 min.", "r²SCAN single point, 28 runs (spin-polarised): from 6 s (12 atoms, 240 k-points, light settings) to 22 s (6 atoms, 1,152 k-points) on 16 vCPUs, summing to 5.8 min.", "r²SCAN relaxation, 8 runs: from 12 s (6 atoms, 525 k-points, 7 steps) to 88 s (12 atoms, 288 k-points, spin-polarised, 8 steps) on 16 vCPUs, summing to 5.4 min.", "r²SCAN single point, 2 runs (6 atoms, spin-polarised, light settings): 2.2 min (384 k-points) and 2.4 min (400 k-points) on 4 vCPUs.", "r²SCAN single point with band energies (12 atoms, 576 k-points, bands at 432 k-points, spin-polarised): 46 s on 16 vCPUs (AMD EPYC).", "Together these used 4.2 vCPU-hours."]}}